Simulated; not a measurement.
{"formula": "BaBiO3", "space_group": "C2/m", "property": "point defect", "of": {"defect": "interstitial H"}, "method": {"name": "DD-RSH-CAM supercell at one k-point, with the atoms held where r²SCAN left them after a search in PBEsol, and corrected for its size", "program": "VASP 6.6.1, with our DFT code for the band gap and the permittivities, and pydefect 0.10.1 for the correction", "known_error": "Hydrogen's levels were 0.13 eV from measured ones on average in eight semiconductors."}, "notes": ["Charges from +1 to −1 were calculated, in a supercell of 60 atoms whose images lie 10.6 Å apart. There, at one mean-value k-point, away from Γ, VASP relaxed 13 defect structures with PBEsol, and then, with r²SCAN, the best at each charge that the defect held. A relaxation stops, often at its first step in the second functional, once it is predicted to gain under 4 meV more in the first or 8 meV in the second, and that gain is counted. One that runs out of steps may have up to 50 meV left. The size correction (after Kumagai and Oba) uses a static permittivity of 30 to 40 by axis.", "Only its likeliest places were calculated, so a lower one may have been missed. Only the nearest neighbours are listed, so longer bonds may be left out.", "In our tests on nine oxides of Zn, Cd or main-group metals, DD-RSH-CAM's gap was always wider than the measured one, by 0.7 eV on average. So this gap may be too wide, and levels may lie nearer one edge or both than is given."], "caution": "Some of these results are doubtful; see the notes after them.", "values": {"host_band_gap_eV": 0.86, "stable_charges": [1, 0], "further_charges_may_be_stable": true, "transition_levels": [{"charges": "+1/0", "above_valence_band_eV": null, "below_conduction_band_eV": null}]}, "structure": {"cell": {"a": 10.641, "b": 6.15, "c": 6.207, "beta": 125.33}, "sites": [["Ba", "4i", 0.2489, 0, 0.7425], ["Bi", "2a", 0, 0, 0], ["Bi", "2d", 0, 0.5, 0.5], ["O", "4i", 0.2606, 0, 0.1886], ["O", "8j", 0.0396, 0.2577, 0.3011]], "relaxed_in": "r²SCAN", "starting_structure": "a measured one from the Crystallography Open Database"}, "ground_state": {"method": "r²SCAN", "program": "our DFT code", "energy_above_hull_meV_per_atom": 0, "magnetic_order": "none"}, "notes_on_the_results": {"notes": ["VASP then ran DD-RSH-CAM on three of the defect's structures and on the perfect cell, with the atoms held. Those are the states that were stable in r²SCAN or might become so, and the hybrid hasn't tested any other charge. The valence-band top is the perfect cell's highest level, moved by r²SCAN's step from its k-point to the true top, and the gap of 0.9 eV is DD-RSH-CAM's by our DFT code. These values leave out spin–orbit coupling, which narrows the ground state's gap by 0.07 eV. DD-RSH-CAM's share of exact exchange falls from 100% at short range to 12% at long range, which is the inverse of the crystal's electronic permittivity, and is half way between at 0.4 Å.", "As the Fermi level rises through the gap, the defect's charge goes from +1 to 0. (+1/0) isn't settled: at a charge of 0, not every starting structure settled in the search for a distortion that traps its electron. It isn't known whether the defect can turn negative.", "Counting from the valence-band top, the study from r²SCAN's energies, in HSE06's gap of 0.7 eV, has (+1/0) not settled.", "At a charge of +1, it has 1 O at 1.01 Å.", "In r²SCAN the lowest state at a charge of −1 came from the proton's own structure, and lies 0.20 eV below the best from the other starting structures. From +1 to that state the H stays bonded to O, and the highest filled orbital then has its largest share, 11%, on one Bi.", "These further numbers aren't settled. By DD-RSH-CAM's own states, at +1, 0 and −1, (+1/0) lies 0.16 eV inside the conduction band.", "The remaining notes are on the crystal's structure and ground state.", "In r²SCAN, a gap as narrow as this crystal's is often half the real one, or less."]}, "run_times": {"this_property": ["Our DFT code, r²SCAN DFPT permittivity and Born charges with their ground state (10 atoms, 5×5×5 k-mesh, 7×7×7 k-mesh for the density and further k-points of its own for the field's response): 74 s on 16 vCPUs (Intel Xeon).", "Our DFT code, RPA@r²SCAN dielectric matrix at one q-point with its ground state (10 atoms, 4 k-points, 691 empty bands, 150 eV screening cutoff): 10 s on 16 vCPUs (AMD EPYC).", "Our DFT code, DD-RSH-CAM single point (10 atoms, 105 k-points): 79 s on 16 vCPUs (AMD EPYC).", "Our DFT code, DD-RSH-CAM's screened stand-in single point with band energies (10 atoms, 105 k-points, bands at 7 k-points): 98 s on 16 vCPUs (AMD EPYC).", "Our DFT code, r²SCAN single point, 2 runs (10 atoms): 8 s (60 k-points) and 32 s (6×6×6 k-mesh) on 4 vCPUs (Intel Xeon).", "Our DFT code, HSE06 single point with band energies (10 atoms, 105 k-points, bands at 7 k-points): 82 s on 16 vCPUs (AMD EPYC).", "Our DFT code, r²SCAN single point with band energies (10 atoms, 5×5×5 k-mesh, bands at 4 k-points): 23 s on 4 vCPUs (Intel Xeon).", "Our DFT code, r²SCAN DFPT Γ-point phonons, permittivity and Born charges with their ground state (10 atoms, 5×5×5 k-mesh, 7×7×7 k-mesh for the density and further k-points of its own for the field's response): 50 s on 16 vCPUs (AMD EPYC).", "pydefect, finite-size charge corrections, 16 runs: 1 to 3 s each on 4 vCPUs, summing to 29 s.", "Its runs, timed or not, include those on the perfect crystal, and the semilocal search for the defect's structures."]}}